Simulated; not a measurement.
{"formula": "KNiCoF6", "space_group": "C2", "property": "Bader charges", "method": {"name": "r²SCAN+U (U = 2.4 eV on Ni and 2.3 eV on Co), with Bader's analysis of the density", "program": "our DFT code", "known_error": "In our tests on over 100 crystals, our DFT code's and VASP's mean charges of an element differed by 0.01 e in the median, and by about 0.3 e at most, in perchlorates, where our DFT code's match a calculation with all the electrons."}, "notes": ["A Bader charge is not an oxidation state: in a salt it's usually smaller, and in an alloy it also counts how the atoms share the space.", "Our own script averages the atoms' charges, and gives any maximum of the density on a bond between two like atoms of a non-metal or metalloid to those atoms.", "The remaining notes are on the crystal's structure and ground state.", "The crystal's structure is within 0.1 Å of space group P312.", "In our tests on five chlorides and bromides, the gap in r²SCAN with a U was up to 1.5 eV too narrow. We have tested no fluoride, whose gap may be several eV too narrow.", "r²SCAN+U can choose the wrong magnetic order, or give one to a crystal that really has none.", "With a U, an order of the d orbitals can distort a crystal far more than it really does."], "caution": "The crystal's structure or ground state is in some doubt; see the notes after the results.", "structure": {"cell": {"a": 5.233, "b": 9.112, "c": 5.692, "beta": 90.12}, "sites": [["K", "2a", 0, 0, 0], ["Ni", "2b", 0, 0.6688, 0.5], ["Co", "2b", 0, 0.3337, 0.5], ["F", "4c", 0.1258, 0.4942, 0.6842], ["F", "4c", 0.1751, 0.1899, 0.6854], ["F", "4c", 0.1942, 0.8143, 0.6915]], "relaxed_in": "r²SCAN+U (U = 2.4 eV on Ni and 2.3 eV on Co)", "starting_structure": "a guess, made by putting other elements into another crystal's structure, and relaxing or resizing it with learned potentials"}, "values": {"mean_charges_e": {"K": 0.92, "Ni": 1.49, "Co": 1.98, "F": -0.73}, "mean_basin_volumes_Å3": {"K": 20.4, "Ni": 8.9, "Co": 7.3, "F": 15.4}}, "ground_state": {"method": "r²SCAN+U", "program": "our DFT code", "energy_above_hull_meV_per_atom": 34, "magnetic_order": "antiferromagnetic"}, "notes_on_the_results": {"notes": ["The basins leave out 5% of the cell, where the density is under 0.001 electrons per bohr³.", "The remaining notes are on the crystal's structure and ground state.", "The crystal's relaxation began in space group P312 with 9 atoms in the primitive cell, and didn't keep that symmetry."]}, "run_times": {"this_property": ["Our DFT code, r²SCAN+U single point with Bader charges (18 atoms, 144 k-points, spin-polarised): 2.5 min on 16 vCPUs (Intel Xeon)."]}}